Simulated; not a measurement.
{"series": "Ir adatoms at steps of Pd", "what_changes": "the step", "about": "These values are gathered from the members' own records, and the series may have further members that aren't given here. A pair of members is compared in the methods that have both. The methods disagree on it if two put it in opposite orders, each by more than any stated margin, and it's otherwise too close to tell if one is within that margin. Signs are counted likewise. A percentage is null where the mean size is within the margin. Agreement between methods doesn't show that they're right.", "quantities": [{"quantity": "barrier for hopping along the step's foot, in eV", "methods_and_checks": ["Plane-wave PAW in the DFT code. Sites and paths were searched on a learned potential that was corrected to each member's first method, and were converged in every semilocal one, while any hybrid's values are single points. The steps lie only four to six rows apart, and wider terraces weren't tried. That, the slab's thinness and its k-mesh can each move a small value by a large part of itself. A barrier for hopping is the highest saddle on the lowest route that was found from the adatom's lowest site to a copy of it, less that site's energy. Against 5 measured barriers along steps, r²SCAN+rVV10's median error is 35% (0.27 eV), and against 10 measured Ehrlich–Schwoebel barriers it is 0.15 eV (120% of their mean size), with 0.68 eV the worst. PBEsol's are 39% and 136%, and RPBE's 30% and 98%. Always guessing the median measured value would err by 18% and 0.05 eV (44%), so both miss our marks. It was noticed afterwards that one measured descent probably counts from a trap at the step's brink. Counted so, r²SCAN+rVV10's median error falls to 0.10 eV (85%), which still misses. Real steps have kinks, at which descent can be easier."], "members": [{"member": "a B step (with a triangular microfacet) of Pd(111)", "note": "Its own record lists a doubt, and the adatom is only metastable on the surface.", "PBEsol": 0.719, "r²SCAN+rVV10": 0.642, "RPBE": 0.588}, {"member": "a close-packed step of Pd(100)", "note": "Its own record lists a doubt.", "PBEsol": 0.887, "r²SCAN+rVV10": 0.798, "RPBE": 0.716}, {"member": "an A step (with a square microfacet) of Pd(111)", "note": "Its own record lists a doubt, and the adatom is only metastable on the surface.", "PBEsol": 0.855, "r²SCAN+rVV10": 0.716, "RPBE": 0.683}], "agreement": {"margin": 0.02, "all methods": {"on_each_member's_sign": {"agree": 3, "disagree": 0}, "on_each_pair's_order": {"agree": 3, "disagree": 0}}, "r²SCAN+rVV10 against PBEsol": {"on_each_member's_sign": {"agree": 3, "disagree": 0}, "on_each_pair's_order": {"agree": 3, "disagree": 0}, "mean_difference": -0.102, "mean_absolute_difference_as_percent_of_the_mean_size": 12.4, "mean_absolute_difference_in_changes_between_members_as_percent_of_their_mean_size": 36.9}, "RPBE against PBEsol": {"on_each_member's_sign": {"agree": 3, "disagree": 0}, "on_each_pair's_order": {"agree": 3, "disagree": 0}, "mean_difference": -0.158, "mean_absolute_difference_as_percent_of_the_mean_size": 19.3, "mean_absolute_difference_in_changes_between_members_as_percent_of_their_mean_size": 24.4}}}, {"quantity": "Ehrlich–Schwoebel barrier, by a hop, in eV", "methods_and_checks": ["Plane-wave PAW in the DFT code. Sites and paths were searched on a learned potential that was corrected to each member's first method, and were converged in every semilocal one, while any hybrid's values are single points. The steps lie only four to six rows apart, and wider terraces weren't tried. That, the slab's thinness and its k-mesh can each move a small value by a large part of itself. An Ehrlich–Schwoebel barrier is the descent's saddle less that of the terrace's hop. Against 5 measured barriers along steps, r²SCAN+rVV10's median error is 35% (0.27 eV), and against 10 measured Ehrlich–Schwoebel barriers it is 0.15 eV (120% of their mean size), with 0.68 eV the worst. PBEsol's are 39% and 136%, and RPBE's 30% and 98%. Always guessing the median measured value would err by 18% and 0.05 eV (44%), so both miss our marks. It was noticed afterwards that one measured descent probably counts from a trap at the step's brink. Counted so, r²SCAN+rVV10's median error falls to 0.10 eV (85%), which still misses. Real steps have kinks, at which descent can be easier."], "members": [{"member": "a B step (with a triangular microfacet) of Pd(111)", "note": "Its own record lists a doubt, and the adatom is only metastable on the surface.", "PBEsol": 0.728, "r²SCAN+rVV10": 0.59, "RPBE": 0.532}, {"member": "a close-packed step of Pd(100)", "note": "Its own record lists a doubt.", "PBEsol": 0.323, "r²SCAN+rVV10": 0.3, "RPBE": 0.192}, {"member": "an A step (with a square microfacet) of Pd(111)", "note": "Its own record lists a doubt, and the adatom is only metastable on the surface.", "PBEsol": 0.679, "r²SCAN+rVV10": 0.64, "RPBE": 0.55}], "agreement": {"margin": 0.02, "all methods": {"on_each_member's_sign": {"agree": 3, "disagree": 0}, "on_each_pair's_order": {"agree": 2, "disagree": 1}}, "r²SCAN+rVV10 against PBEsol": {"on_each_member's_sign": {"agree": 3, "disagree": 0}, "on_each_pair's_order": {"agree": 2, "disagree": 1}, "mean_difference": -0.0667, "mean_absolute_difference_as_percent_of_the_mean_size": 11.6, "mean_absolute_difference_in_changes_between_members_as_percent_of_their_mean_size": 28.4}, "RPBE against PBEsol": {"on_each_member's_sign": {"agree": 3, "disagree": 0}, "on_each_pair's_order": {"agree": 2, "disagree": 0, "too_close_to_tell": 1}, "mean_difference": -0.152, "mean_absolute_difference_as_percent_of_the_mean_size": 26.4, "mean_absolute_difference_in_changes_between_members_as_percent_of_their_mean_size": 16.5}}}, {"quantity": "Ehrlich–Schwoebel barrier, by exchange, in eV", "methods_and_checks": ["Plane-wave PAW in the DFT code. Sites and paths were searched on a learned potential that was corrected to each member's first method, and were converged in every semilocal one, while any hybrid's values are single points. The steps lie only four to six rows apart, and wider terraces weren't tried. That, the slab's thinness and its k-mesh can each move a small value by a large part of itself. An Ehrlich–Schwoebel barrier is the descent's saddle less that of the terrace's hop. Against 5 measured barriers along steps, r²SCAN+rVV10's median error is 35% (0.27 eV), and against 10 measured Ehrlich–Schwoebel barriers it is 0.15 eV (120% of their mean size), with 0.68 eV the worst. PBEsol's are 39% and 136%, and RPBE's 30% and 98%. Always guessing the median measured value would err by 18% and 0.05 eV (44%), so both miss our marks. It was noticed afterwards that one measured descent probably counts from a trap at the step's brink. Counted so, r²SCAN+rVV10's median error falls to 0.10 eV (85%), which still misses. Real steps have kinks, at which descent can be easier."], "members": [{"member": "a B step (with a triangular microfacet) of Pd(111)", "note": "Its own record lists a doubt, and the adatom is only metastable on the surface.", "PBEsol": -0.077, "r²SCAN+rVV10": 0.011, "RPBE": -0.026}, {"member": "a close-packed step of Pd(100)", "note": "Its own record lists a doubt.", "PBEsol": -0.968, "r²SCAN+rVV10": -0.828, "RPBE": -0.851}, {"member": "an A step (with a square microfacet) of Pd(111)", "note": "Its own record lists a doubt, and the adatom is only metastable on the surface.", "PBEsol": -0.193, "r²SCAN+rVV10": -0.063, "RPBE": -0.127}], "agreement": {"margin": 0.02, "all methods": {"on_each_member's_sign": {"agree": 2, "disagree": 0, "too_close_to_tell": 1}, "on_each_pair's_order": {"agree": 3, "disagree": 0}}, "r²SCAN+rVV10 against PBEsol": {"on_each_member's_sign": {"agree": 2, "disagree": 0, "too_close_to_tell": 1}, "on_each_pair's_order": {"agree": 3, "disagree": 0}, "mean_difference": 0.119, "mean_absolute_difference_as_percent_of_the_mean_size": 28.9, "mean_absolute_difference_in_changes_between_members_as_percent_of_their_mean_size": 5.8}, "RPBE against PBEsol": {"on_each_member's_sign": {"agree": 3, "disagree": 0}, "on_each_pair's_order": {"agree": 3, "disagree": 0}, "mean_difference": 0.078, "mean_absolute_difference_as_percent_of_the_mean_size": 18.9, "mean_absolute_difference_in_changes_between_members_as_percent_of_their_mean_size": 7.4}}}, {"quantity": "energy at the step's foot, from the terrace, in eV", "methods_and_checks": ["Plane-wave PAW in the DFT code. Sites and paths were searched on a learned potential that was corrected to each member's first method, and were converged in every semilocal one, while any hybrid's values are single points. The steps lie only four to six rows apart, and wider terraces weren't tried. That, the slab's thinness and its k-mesh can each move a small value by a large part of itself. It is negative where the step's foot binds the adatom more strongly than the terrace does. It wasn't checked against measurements."], "members": [{"member": "a B step (with a triangular microfacet) of Pd(111)", "note": "Its own record lists a doubt, and the adatom is only metastable on the surface.", "r²SCAN+rVV10": -1.276, "RPBE": -1.053}, {"member": "a close-packed step of Pd(100)", "note": "Its own record lists a doubt.", "PBEsol": -0.558, "r²SCAN+rVV10": -0.473, "RPBE": -0.365}, {"member": "an A step (with a square microfacet) of Pd(111)", "note": "Its own record lists a doubt, and the adatom is only metastable on the surface.", "PBEsol": -1.475, "r²SCAN+rVV10": -1.315, "RPBE": -1.095}]}, {"quantity": "adsorption energy at the step's foot, in eV", "methods_and_checks": ["Plane-wave PAW in the DFT code. Sites and paths were searched on a learned potential that was corrected to each member's first method, and were converged in every semilocal one, while any hybrid's values are single points. The steps lie only four to six rows apart, and wider terraces weren't tried. That, the slab's thinness and its k-mesh can each move a small value by a large part of itself. An adsorption energy is from the clean slab and the free atom, and is negative where the atom binds. Against 26 measured adsorption energies of metal atoms, nearly all on metals, r²SCAN+rVV10's median error is 26% (0.53 eV; always guessing the measured median gives 15%), and it binds too strongly in 21. That misses our mark of 10%."], "members": [{"member": "a B step (with a triangular microfacet) of Pd(111)", "note": "Its own record lists a doubt, and the adatom is only metastable on the surface.", "PBEsol": -6.388, "r²SCAN+rVV10": -5.68, "RPBE": -4.729}, {"member": "a close-packed step of Pd(100)", "note": "Its own record lists a doubt.", "PBEsol": -6.505, "r²SCAN+rVV10": -5.784, "RPBE": -4.824}, {"member": "an A step (with a square microfacet) of Pd(111)", "note": "Its own record lists a doubt, and the adatom is only metastable on the surface.", "PBEsol": -6.494, "r²SCAN+rVV10": -5.764, "RPBE": -4.803}], "agreement": {"margin": 0.02, "all methods": {"on_each_member's_sign": {"agree": 3, "disagree": 0}, "on_each_pair's_order": {"agree": 2, "disagree": 0, "too_close_to_tell": 1}}, "r²SCAN+rVV10 against PBEsol": {"on_each_member's_sign": {"agree": 3, "disagree": 0}, "on_each_pair's_order": {"agree": 2, "disagree": 0, "too_close_to_tell": 1}, "mean_difference": 0.72, "mean_absolute_difference_as_percent_of_the_mean_size": 11.1, "mean_absolute_difference_in_changes_between_members_as_percent_of_their_mean_size": 18.8}, "RPBE against PBEsol": {"on_each_member's_sign": {"agree": 3, "disagree": 0}, "on_each_pair's_order": {"agree": 2, "disagree": 0, "too_close_to_tell": 1}, "mean_difference": 1.68, "mean_absolute_difference_as_percent_of_the_mean_size": 26.0, "mean_absolute_difference_in_changes_between_members_as_percent_of_their_mean_size": 27.4}}}]}